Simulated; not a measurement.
{"formula": "C8H16N2O2S2", "space_group": "P2_1/c", "property": "orbital make-up of the electronic states", "method": {"name": "r²SCAN+rVV10, with Löwdin's projections of the states", "program": "our DFT code", "known_error": "In our tests on 61 crystals, our DFT code and VASP agreed within 0.05 eV on a centre and 1 point on a share nine times in ten, but another choice of orbitals often changes a share by 10 to 60% of itself, and typically moves a centre by 0.1 eV, or by 0.3 for an early metal's d and 0.7 for a metal's p."}, "notes": ["Our DFT code projects the states on free atoms' orbitals, made orthogonal by Löwdin's method, and our own script averages over energy, so counts and shares are approximate.", "A shell's centre is the mean energy of the middle 80% of its filled states, over all its element's atoms, and its marks are the means around their 10% and 90% points. Its count includes its share of the bonds, so a formally empty shell has one too.", "Energies are from the valence-band top, and states are counted down to −12 eV. A shell may have gaps between its marks, so its centre is a mean and needn't be a level. Weight in a distant band can pull a mark far out, and the centre too.", "The shares of the highest filled and the lowest empty state are means over any states that are degenerate with them. Those within 0.3 eV can differ, since a flatter band nearby can outweigh that state.", "The rest of the states lies in shells that aren't named, such as most elements' outer s, or in no orbital, as between the atoms.", "The remaining notes are on the crystal's structure and ground state.", "In a crystal of molecules, the gap in r²SCAN+rVV10 was typically 35 to 45% narrower than by G₀W₀ in our tests."], "caution": "Some of these results are doubtful; see the notes after them.", "values": {"filled_shells": {"C 2p": {"electrons_per_atom": 2.7, "centre_eV": -5.5, "lower_mark_eV": -9.1, "upper_mark_eV": -2.8}, "H 1s": {"electrons_per_atom": 0.6, "centre_eV": -5.72, "lower_mark_eV": -10.2, "upper_mark_eV": -2.9}, "O 2p": {"electrons_per_atom": 4.8, "centre_eV": -4.48, "lower_mark_eV": -9.2, "upper_mark_eV": -1.8}, "N 2p": {"electrons_per_atom": 3.4, "centre_eV": -6.04, "lower_mark_eV": -9.8, "upper_mark_eV": -0.9}, "S 3p": {"electrons_per_atom": 4.4, "centre_eV": -1.44, "lower_mark_eV": -5.1, "upper_mark_eV": -0.1}}, "shares_within_0.3_eV_of_the_valence_band_top_percent": {"S 3p": 91, "N 2p": 4, "C 2p": 1, "H 1s": 1, "the rest": 2}, "shares_within_0.3_eV_of_the_conduction_band_bottom_percent": {"C 2p": 37, "N 2p": 27, "S 3p": 27, "H 1s": 4, "the rest": 4}, "shares_of_the_highest_filled_state_percent": {"S 3p": 93, "N 2p": 4, "C 2p": 2, "the rest": 2}, "shares_of_the_lowest_empty_state_percent": {"C 2p": 37, "S 3p": 27, "N 2p": 27, "H 1s": 5, "the rest": 4}}, "structure": {"cell": {"a": 6.563, "b": 4.668, "c": 19.555, "beta": 108.77}, "sites": [["C", "4e", 0.0916, 0.0921, 0.4961], ["C", "4e", 0.2584, 0.2529, 0.9063], ["C", "4e", 0.2564, 0.1261, 0.3339], ["C", "4e", 0.4065, 0.2158, 0.8024], ["H", "4e", 0.0154, 0.0194, 0.6072], ["H", "4e", 0.01, 0.3162, 0.2622], ["H", "4e", 0.2156, 0.0244, 0.9015], ["H", "4e", 0.3041, 0.5994, 0.8422], ["H", "4e", 0.3737, -0.0138, 0.7999], ["H", "4e", 0.4183, 0.2705, 0.9466], ["H", "4e", 0.3823, 0.2095, 0.2476], ["H", "4e", 0.426, 0.751, 0.665], ["O", "4e", 0.0399, 0.1251, 0.2851], ["N", "4e", 0.1047, 0.0902, 0.4303], ["S", "4e", 0.2551, 0.2233, 0.0652]], "relaxed_in": "r²SCAN+rVV10", "starting_structure": "a measured one from the Crystallography Open Database"}, "ground_state": {"method": "r²SCAN+rVV10", "program": "our DFT code", "energy_above_hull_meV_per_atom": 139, "magnetic_order": "none"}, "notes_on_the_results": {"notes": ["What a shell has below the lowest energy that is counted, as in the 2s bands of N, O and F, is left out, so its count can be short. That limit may run through a band here, so the marks and centres of H 1s may depend on it.", "The remaining notes are on the crystal's structure and ground state.", "Its volume ends 6% smaller than in the measured structure from which it began. The calculation leaves out thermal and zero-point expansion."]}, "run_times": {"this_property": ["Our DFT code, r²SCAN+rVV10 single point with density of states (60 atoms, 72 k-points, 324-point k-mesh for the density of states): 1.9 min on 16 vCPUs (Intel Xeon)."]}}